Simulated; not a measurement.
{"formula": "Hf3Pt2Al4", "space_group": "C2/m", "property": "relaxed structure and formation energy", "method": {"name": "r²SCAN", "program": "dft", "known_error": "On alloys and other crystals with few anions or none in our tests, it missed measured formation enthalpies by 0.05 eV per atom and volumes by 1.5% on average. Its competing phases and elements may have used any of our builds. Put on one zero, their energies agreed within 0.13 meV per atom in nine of ten, but about one magnetic run in fifty ended in another state."}, "notes": ["A learned potential took the relaxation's first steps, and DFT finished it. No distortion of lower symmetry was looked for, except any that an order of spins or orbitals brings, so the crystal may be unstable against one.", "The values with spin–orbit coupling rest on a further run, with no atom moved. All the others leave it out.", "The hull is built from a list of measured and predicted phases of these elements, in the same method. Most of those were relaxed by a learned potential and then loosely by DFT, which in a few left the potential's cell as it was.", "In our tests the cohesive energies of 22 transition metals missed by 0.4 eV per atom on average, and a compound carries its elements' errors in proportion.", "The states at the Fermi level are averaged over about 0.1 eV.", "A label such as Hf1 counts that element's sites, in the structure's order.", "The formation energy is relative to hcp Hf, fcc Pt and fcc Al.", "Our list of phases has no other structure of this formula, so none was compared."], "structure": {"cell": {"a": 9.695, "b": 4.405, "c": 8.398, "beta": 120.02}, "sites": [["Hf", "2a", 0, 0, 0], ["Hf", "4i", 0.3458, 0, 0.3196], ["Pt", "4i", 0.3884, 0, 0.7255], ["Al", "4i", 0.0952, 0, 0.4218], ["Al", "4i", 0.2935, 0, 0.9552]], "relaxed_in": "r²SCAN", "before_relaxation": {"source": "a calculated one from the Alexandria database", "space_group": "C2/m", "cell": {"a": 9.729, "b": 4.435, "c": 8.441, "beta": 120.27}, "sites": [["Hf", "2a", 0, 0, 0], ["Hf", "4i", 0.3442, 0, 0.3206], ["Pt", "4i", 0.3891, 0, 0.726], ["Al", "4i", 0.0933, 0, 0.421], ["Al", "4i", 0.2952, 0, 0.9575]]}}, "values": {"formation_energy_eV_per_atom": -0.832, "energy_above_hull_meV_per_atom": 94, "cohesive_energy_eV_per_atom": 5.81, "band_gap_eV": 0.0, "states_at_fermi_level_per_eV_per_atom": 0.48, "unenhanced_sommerfeld_coefficient_mJ_per_K2_per_mol_of_atoms": 1.13, "density_g_per_cm3": 11.05, "volume_Å3_per_atom": 17.25, "magnetic_order": "none", "formation_energy_with_spin_orbit_eV_per_atom": -0.832, "band_gap_with_spin_orbit_eV": 0.0, "states_at_fermi_level_with_spin_orbit_per_eV_per_atom": 0.5, "dimensions_of_bonding": 3, "is_polar": false, "nearest_neighbours_Å": {"Pt–Al": 2.52, "Hf–Pt": 2.79, "Hf–Al": 2.84}, "neighbours": {"Hf1": "8 Al (4 at 2.87, 2 at 3.05 and 2 at 3.18 Å), 4 Pt at 2.97 Å and 2 Hf at 3.07 Å", "Hf2": "4 Pt (1 at 2.79, 2 at 3.05 and 1 at 3.22 Å), 8 Al at 2.84 to 3.06 Å and 2 Hf at 3.01 and 3.07 Å", "Pt": "5 Al at 2.52 to 2.90 Å and 6 Hf at 2.79 to 3.22 Å", "Al1": "3 Pt (2 at 2.57 and 1 at 2.71 Å), 1 Al at 2.75 Å and 6 Hf at 2.94 to 3.18 Å", "Al2": "2 Pt at 2.52 and 2.90 Å, 2 Al at 2.60 Å and 6 Hf at 2.84 to 3.05 Å"}, "shortest_distances_of_other_pairs_Å": {"Pt–Pt": 3.99}, "lowest_mixture_of_other_formulas": [{"formula": "Hf2PtAl3", "space_group": "Ama2", "share_of_atoms": 0.667, "formation_energy_eV_per_atom": -0.831, "structure_is_from": "our own calculations"}, {"formula": "HfPtAl", "space_group": "P-62c", "share_of_atoms": 0.333, "formation_energy_eV_per_atom": -1.118, "structure_is_from": "the Materials Project"}], "energy_above_that_mixture_meV_per_atom": 94}, "notes_on_the_results": {"notes": ["No lower state came from starting with parallel or opposed spins."]}, "run_times": {"relaxation_and_ground_state": ["The learned potential PET-MAD, first guess at the structure, which DFT may not use (9 atoms): 11 s on 4 vCPUs (Intel Xeon).", "r²SCAN single point, 3 runs (9 atoms): from 13 s to 16 s (both of those: 240 k-points, light settings) on 4 vCPUs (AMD EPYC), summing to 45 s.", "r²SCAN single point, 10 runs: from 8 s (9 atoms, 240 k-points, spin-polarised, light settings) to 21 s (18 atoms, 120 k-points, spin-polarised, light settings) on 16 vCPUs (AMD EPYC), summing to 2.1 min.", "r²SCAN relaxation (9 atoms, 240 k-points, 6 steps): 15 s on 16 vCPUs (AMD EPYC).", "r²SCAN single point with band energies (9 atoms, 288 k-points, bands at 414 k-points): 10 s on 16 vCPUs (AMD EPYC).", "r²SCAN single point with density of states (9 atoms, 162 k-points, 1,296-point k-mesh for the density of states): 13 s on 16 vCPUs (AMD EPYC).", "r²SCAN+SOC single point with density of states (9 atoms, 162 k-points, 1,296-point k-mesh for the density of states): 45 s on 16 vCPUs (AMD EPYC).", "Together these used 60 vCPU-minutes."]}}